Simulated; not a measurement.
{"formula": "CoMnSe4", "space_group": "P2/m", "property": "magnetic ground state among collinear orders", "method": {"name": "r²SCAN+rVV10", "program": "dft", "known_error": "On metals of V to Ni other than oxides and halides in our tests, it told rightly whether a magnet has a net moment or is an antiferromagnet in 82 of 96, made strong magnets' net moments 14% too large on average, and gave moments to 13 of 22 that have no magnetic order. Its competing phases and elements may have used any of our builds. Put on one zero, their energies agreed within 0.13 meV per atom in nine of ten, but about one magnetic run in fifty ended in another state."}, "notes": ["The moments are spins alone, and a site's is that within a sphere whose radius is about 0.4 of its atom's shortest bond.", "A label such as Se1 counts that element's sites, in the structure's order.", "The polarisation is averaged over about 0.1 eV.", "Moments that are too large can reverse the polarisation's sign, as they do in iron.", "In our tests, without rVV10, r²SCAN made most magnetic metals' net moments too large, a few by over half. A weak moment can be several times too large, and even a large one may not be real.", "Without a U, r²SCAN+rVV10 can turn an insulating sulfide or selenide with moments into a metal, as r²SCAN did GaV₄S₈ in our tests, though most such metals had no gap in HSE06 either."], "caution": "Some of these results are doubtful; see the notes after them.", "structure": {"cell": {"a": 5.436, "b": 3.507, "c": 6.058, "beta": 90.32}, "sites": [["Co", "1a", 0, 0, 0], ["Mn", "1f", 0, 0.5, 0.5], ["Se", "2m", 0.2491, 0, 0.3247], ["Se", "2n", 0.2383, 0.5, 0.846]], "relaxed_in": "r²SCAN+rVV10", "starting_structure": "a calculated one from the Alexandria database"}, "values": {"magnetic_order": "ferromagnetic", "kind_of_order_is_decided_in_this_method": true, "net_moment_μB_per_formula_unit": 2.57, "magnetisation_T": 0.26, "site_moments_μB": {"Co": -0.08, "Mn": 3.16, "Se1": -0.12, "Se2": -0.11}, "spin_polarisation_at_fermi_level_percent": 16, "list_of_orders": [{"order": "parallel spins", "energy_meV_per_magnetic_atom": 0}, {"order": "spins opposed in none of the Mn–Mn pairs at 3.51 Å, none at 5.42 Å and all at 6.07 Å", "energy_meV_per_magnetic_atom": 5.0}, {"order": "spins opposed in none of the Mn–Mn pairs at 3.51 Å, all at 5.42 Å and none at 6.07 Å", "energy_meV_per_magnetic_atom": 10.4}, {"order": "spins opposed in none of the Mn–Mn pairs at 3.51 Å, all at 5.42 Å and all at 6.07 Å", "energy_meV_per_magnetic_atom": 12.3}, {"order": "spins opposed in all of the Mn–Mn pairs at 3.51 Å, all at 5.42 Å and none at 6.07 Å", "energy_meV_per_magnetic_atom": 43}]}, "ground_state": {"method": "r²SCAN+rVV10", "program": "dft", "energy_above_hull_meV_per_atom": 45}, "notes_on_the_results": {"notes": ["By their coarse meshes of k-points, the list's energies can be several meV off.", "This is the lowest state found from 18 collinear starts. The list's distances and energies, per Mn, are from rougher runs with fewer k-points, on the structure relaxed from parallel spins. With the two compared states relaxed and with the full k-points, the best other state lies 5.0 meV per Mn higher. The list leaves out further states, from +23 up."]}}